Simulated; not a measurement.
{"formula": "MnC6O6N2H6S2F6", "space_group": "P-1", "property": "a calculation that gave no result", "of": {"calculation": "harmonic phonons", "settings": {"functional": "r2SCAN+U", "listed": true}}, "method": {"name": "harmonic phonons, for the crystal as relaxed in r²SCAN+U+rVV10 (U = 1.7 eV on Mn)", "program": "dft"}, "notes": ["The remaining notes are on the crystal's structure and ground state.", "In our tests on oxides of divalent Mn or Ni, the gap in r²SCAN with a U was mostly too narrow, by up to 1.8 eV.", "r²SCAN+U+rVV10 can choose the wrong magnetic order, or give one to a crystal that really has none."], "caution": "The crystal's structure or ground state is in some doubt; see the notes after the results.", "structure": {"cell": {"a": 5.145, "b": 8.052, "c": 8.823, "alpha": 77.67, "beta": 75.42, "gamma": 75.4}, "sites": [["Mn", "1a", 0, 0, 0], ["C", "2i", 0.0794, 0.2991, 0.1617], ["C", "2i", 0.2306, 0.4123, 0.1906], ["C", "2i", 0.4168, 0.7813, 0.4259], ["O", "2i", 0.2153, 0.8246, 0.1738], ["O", "2i", 0.3384, 0.3712, 0.8206], ["O", "2i", 0.3844, 0.0547, 0.8488], ["N", "2i", 0.0358, 0.7924, 0.8665], ["H", "2i", 0.1272, 0.4651, 0.2993], ["H", "2i", 0.2414, 0.5197, 0.0921], ["H", "2i", 0.4376, 0.3401, 0.2001], ["S", "2i", 0.4883, 0.7941, 0.2088], ["F", "2i", 0.2755, 0.932, 0.4694], ["F", "2i", 0.2726, 0.6584, 0.4963], ["F", "2i", 0.3458, 0.2608, 0.5255]], "relaxed_in": "r²SCAN+U+rVV10 (U = 1.7 eV on Mn)", "starting_structure": "a measured one from the Crystallography Open Database"}, "ground_state": {"method": "r²SCAN+U+rVV10", "program": "dft", "energy_above_hull_meV_per_atom": 286, "magnetic_order": "ferromagnetic", "kind_of_order_is_decided_in_this_method": false}, "notes_on_the_results": {"notes": ["The script that sets up and analyses its runs stopped with an error, which tells nothing about the crystal or the program.", "The remaining notes are on the crystal's structure and ground state.", "The crystal's relaxation moved far from the starting structure.", "Its volume ends 9% smaller and its cell's c ends 10% shorter than in the measured structure from which it began. The calculation leaves out thermal and zero-point expansion.", "The magnetic order is undecided, since the lowest states are too close to rank with confidence.", "The gap depends on the order: in r²SCAN+U+rVV10 and on the same k-points, another state, with opposed spins and no net moment, has a gap that is 0.16 eV wider."]}, "run_times": {"this_calculation": ["r²SCAN+U+rVV10 single point, 406 runs (spin-polarised): from 8 s (29 atoms, 32 k-points) to 1.9 min (58 atoms, 16 k-points) on 16 vCPUs, summing to 3.7 h.", "PBEsol+U single point (29 atoms, 36 k-points, spin-polarised): 9 s on 16 vCPUs (AMD EPYC).", "PBEsol+U relaxation, 3 runs (29 atoms, spin-polarised): from 10 s (24 k-points, 2 steps) to 82 s (36 k-points, 22 steps) on 16 vCPUs (AMD EPYC), summing to 2.0 min.", "PBEsol+U single point with band energies, 3 runs (29 atoms, 96 k-points, spin-polarised): from 23 s (bands at 15 k-points) to 44 s (bands at 111 k-points) on 16 vCPUs (AMD EPYC), summing to 97 s.", "PBEsol+U DFPT permittivity and Born charges with their ground state (29 atoms, 24 k-points, further k-points of its own for the field's response, spin-polarised): 72 s on 16 vCPUs (Intel Xeon).", "Together these used 60 vCPU-hours."]}}